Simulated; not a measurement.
{"formula": "BaSb", "space_group": "Pbca", "property": "Bader charges", "method": {"name": "r²SCAN+rVV10, with Bader's analysis of the density", "program": "our DFT code", "known_error": "In our tests on over 100 crystals, our DFT code's and VASP's mean charges of an element differed by 0.01 e in the median, and by about 0.3 e at most, in perchlorates, where our DFT code's match a calculation with all the electrons."}, "notes": ["A Bader charge is not an oxidation state: in a salt it's usually smaller, and in an alloy it also counts how the atoms share the space.", "Our own script averages the atoms' charges, and gives any maximum of the density on a bond between two like atoms of a non-metal or metalloid to those atoms.", "The values leave out spin–orbit coupling.", "The remaining notes are on the crystal's structure and ground state.", "Without spin–orbit coupling, a narrow gap in r²SCAN+rVV10 of a compound of Sb, Te, Hg or Tl can be too wide as well as too narrow."], "caution": "The crystal's structure or ground state is in some doubt; see the notes after the results.", "values": {"mean_charges_e": {"Ba": 1.28, "Sb": -1.28}, "mean_basin_volumes_Å3": {"Ba": 31.8, "Sb": 51.4}}, "structure": {"cell": {"a": 6.516, "b": 9.283, "c": 11.003}, "sites": [["Ba", "8c", 0.1347, 0.1947, 0.1205], ["Sb", "8c", 0.1383, 0.0219, 0.3997]], "relaxed_in": "r²SCAN+rVV10", "starting_structure": "a calculated one from the Alexandria database"}, "ground_state": {"method": "r²SCAN+rVV10", "program": "our DFT code", "energy_above_hull_meV_per_atom": 57, "magnetic_order": "none"}, "notes_on_the_results": {"notes": ["The remaining notes are on the crystal's structure and ground state.", "Another structure of this formula, one from OQMD in space group P-62m, lies 55 meV per atom below the crystal."]}, "run_times": {"this_property": ["Our DFT code, r²SCAN+rVV10 single point with Bader charges (16 atoms, 60 k-points): 19 s on 16 vCPUs (Intel Xeon)."]}}